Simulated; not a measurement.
{"formula": "LaBiCu2O2S2", "space_group": "P4mm", "property": "orbital make-up of the electronic states", "method": {"name": "r²SCAN, with Löwdin's projections of the states", "program": "our DFT code", "known_error": "In our tests on 61 crystals, our DFT code and VASP agreed within 0.05 eV on a centre and 1 point on a share nine times in ten, but another choice of orbitals often changes a share by 10 to 60% of itself, and typically moves a centre by 0.1 eV, or by 0.3 for an early metal's d and 0.7 for a metal's p."}, "notes": ["Our DFT code projects the states on free atoms' orbitals, made orthogonal by Löwdin's method, and our own script averages over energy, so counts and shares are approximate.", "A shell's centre is the mean energy of the middle 80% of its filled states, over all its element's atoms, and its marks are the means around their 10% and 90% points. Its count includes its share of the bonds, so a formally empty shell has one too.", "What a shell has below the lowest energy that is counted, as in the 2s bands of N, O and F, is left out, so its count can be short.", "Energies are from the valence-band top, and states are counted down to −12 eV, or −17 for Bi 6s. A shell may have gaps between its marks, so its centre is a mean and needn't be a level. Weight in a distant band can pull a mark far out, and the centre too.", "The shares of the highest filled and the lowest empty state are means over any states that are degenerate with them. Those within 0.3 eV can differ, since a flatter band nearby can outweigh that state.", "The rest of the states lies in shells that aren't named, such as most elements' outer s, or in no orbital, as between the atoms. Most metals' empty p shells aren't projected on, so their neighbours' counts and shares take in part of that weight.", "The d shell of La is wide enough to take in part of the neighbours' states, so its weight in the filled states can be too high.", "The f shell of La is empty in the free atom, so its count is mixed in from other states, and its weight in the filled states depends much on the projection.", "These states are calculated without spin–orbit coupling, which would split Bi 6p, and could mix or swap the make-up of the band edges.", "The remaining notes are on the crystal's structure and ground state.", "r²SCAN binds monovalent Cu in oxides too weakly against divalent Cu and the metal, by about 0.1 eV for each Cu atom in our test against measurement. So it makes Cu₂O unstable against CuO and Cu, though the real one is stable.", "The ground state's two gaps alone don't show whether spin–orbit coupling has inverted the bands.", "r²SCAN puts Cu's and Ag's filled d levels too high, so such a compound's gap is typically 0.6 to 1.1 eV too narrow, and can close.", "With spin–orbit coupling a gap in r²SCAN is usually too narrow, unless the bands are inverted, so it needn't be nearer the real one than the gap without."], "structure": {"cell": {"a": 3.924, "c": 8.579}, "sites": [["La", "1a", 0, 0, 0], ["Bi", "1b", 0.5, 0.5, 0.2965], ["Cu", "2c", 0.5, 0, 0.6567], ["O", "2c", 0.5, 0, 0.1614], ["S", "1a", 0, 0, 0.5071], ["S", "1b", 0.5, 0.5, 0.8286]], "relaxed_in": "r²SCAN", "starting_structure": "a calculated one from the Open Quantum Materials Database"}, "values": {"filled_shells": {"La 5d": {"electrons_per_atom": 1.3, "centre_eV": -4.13, "lower_mark_eV": -6.0, "upper_mark_eV": -1.3}, "La 4f": {"electrons_per_atom": 0.2, "centre_eV": -3.06, "lower_mark_eV": -5.3, "upper_mark_eV": -0.6}, "Bi 6s": {"electrons_per_atom": 1.8, "centre_eV": -9.93, "lower_mark_eV": -11.9, "upper_mark_eV": -3.0}, "Bi 6p": {"electrons_per_atom": 1.4, "centre_eV": -5.09, "lower_mark_eV": -6.3, "upper_mark_eV": -2.3}, "Cu 3d": {"electrons_per_atom": 9.8, "centre_eV": -1.98, "lower_mark_eV": -3.8, "upper_mark_eV": -0.7}, "O 2p": {"electrons_per_atom": 4.8, "centre_eV": -4.0, "lower_mark_eV": -6.3, "upper_mark_eV": -2.8}, "S 3p": {"electrons_per_atom": 4.9, "centre_eV": -3.71, "lower_mark_eV": -5.7, "upper_mark_eV": -0.6}}, "shares_within_0.3_eV_of_the_valence_band_top_percent": {"Cu 3d": 49, "S 3p": 42, "La 5d": 2, "O 2p": 1, "Bi 6p": 1, "La 4f": 1, "the rest": 3}, "shares_within_0.3_eV_of_the_conduction_band_bottom_percent": {"Bi 6p": 58, "S 3p": 7, "Cu 3d": 7, "Bi 6s": 2, "O 2p": 2, "La 4f": 1, "the rest": 22}, "shares_of_the_highest_filled_state_percent": {"S 3p": 47, "Cu 3d": 46, "Bi 6p": 2, "O 2p": 2, "La 4f": 1, "the rest": 2}, "shares_of_the_lowest_empty_state_percent": {"Bi 6p": 57, "Cu 3d": 11, "S 3p": 5, "Bi 6s": 2, "the rest": 24}}, "ground_state": {"method": "r²SCAN", "program": "our DFT code", "energy_above_hull_meV_per_atom": 2, "magnetic_order": "none"}, "run_times": {"this_property": ["Our DFT code, r²SCAN single point with density of states (8 atoms, 256 k-points, 1,372-point k-mesh for the density of states): 14 s on 16 vCPUs (AMD EPYC)."]}}